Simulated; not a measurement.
{"formula": "AlCrCl6", "space_group": "C2", "property": "band gap", "method": {"name": "HSE06, without phonons or spin–orbit coupling", "program": "dft", "known_error": "In our tests on 44 magnetic insulators of 3d metals, HSE06 missed the measured gap, mostly an edge of absorption, by 0.7 eV on average, and was usually too wide."}, "notes": ["The least direct gap is taken within one spin.", "Excitations within a partly filled d shell can absorb light far below this gap.", "Coordinates of k are in the reciprocal axes of the conventional cell.", "The remaining notes are on the crystal's structure and ground state.", "r²SCAN+U+rVV10 can choose the wrong magnetic order, or give one to a crystal that really has none."], "caution": "The crystal's structure or ground state is in some doubt; see the notes after the results.", "structure": {"cell": {"a": 5.953, "b": 10.305, "c": 6.102, "beta": 108.46}, "sites": [["Al", "2a", 0, 0, 0], ["Cr", "2a", 0, 0.3331, 0], ["Cl", "4c", 0.2183, 0.1646, 0.2312], ["Cl", "4c", 0.2456, 0.99, 0.7713], ["Cl", "4c", 0.251, 0.345, 0.771]], "relaxed_in": "r²SCAN+U+rVV10 (U = 1 eV on Cr)", "starting_structure": "a calculated one from the Open Quantum Materials Database"}, "values": {"band_gap_eV": 3.98, "gap_type": "indirect", "valence_top_at": "zone-boundary point k = (0, 1, 0)", "conduction_bottom_at": "zone-boundary point k = (0, 1, 0.5)", "least_direct_gap_eV": 4.09, "least_direct_gap_at": "zone-boundary point k = (0, 1, 0)", "sizes_of_the_largest_moments_within_atomic_spheres_μB": {"Cr": 2.76}}, "ground_state": {"method": "r²SCAN+U+rVV10", "program": "dft", "energy_above_hull_meV_per_atom": 0, "band_gap_eV": 2.8, "magnetic_order": "ferromagnetic", "kind_of_order_is_decided_in_this_method": false}, "notes_on_the_results": {"notes": ["Both edges belong to the majority spin.", "The remaining notes are on the crystal's structure and ground state.", "The magnetic order is undecided, since the lowest states are too close to rank with confidence.", "The gap depends on the order: in r²SCAN+U+rVV10 and on the same k-points, another state, with opposed spins and no net moment, has a gap that is 0.16 eV wider."]}, "run_times": {"this_property": ["HSE06 single point with band energies (8 atoms, 36 k-points, bands at 7 k-points, spin-polarised): 17 s on 16 vCPUs (AMD EPYC)."]}}